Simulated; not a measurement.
{"formula": "YTi5", "space_group": "P-62m", "property": "Bader charges", "method": {"name": "r²SCAN, with Bader's analysis of the density", "program": "our DFT code", "known_error": "In our tests on over 100 crystals, our DFT code's and VASP's mean charges of an element differed by 0.01 e in the median, and by about 0.3 e at most, in perchlorates, where our DFT code's match a calculation with all the electrons."}, "notes": ["Sites are numbered by element in the order of the structure's list, and are given only where an element's atoms differ by 0.05 e or more.", "A range is over the atoms of one site, which the magnetic order or its distortion makes unlike.", "A Bader charge is not an oxidation state: in a salt it's usually smaller, and in an alloy it also counts how the atoms share the space.", "Our own script averages the atoms' charges, and gives any maximum of the density on a bond between two like atoms of a non-metal or metalloid to those atoms.", "Electrons between the atoms, as in an electride, count as an atom's unless the density has a maximum there.", "The remaining notes are on the crystal's structure and ground state.", "r²SCAN can give a metal moments that are too large, or that the real one lacks, and can choose the wrong order."], "caution": "The crystal's structure or ground state is in some doubt; see the notes after the results.", "values": {"mean_charges_e": {"Y": 1.1, "Ti": -0.22}, "charges_of_unlike_sites_e": {"Ti1": -0.18, "Ti2": {"from": -0.28, "to": -0.18}}, "mean_basin_volumes_Å3": {"Y": 17.5, "Ti": 20.1}}, "structure": {"cell": {"a": 5.361, "c": 4.746}, "sites": [["Y", "1a", 0, 0, 0], ["Ti", "2c", "1/3", "2/3", 0], ["Ti", "3g", 0.3778, 0, 0.5]], "relaxed_in": "r²SCAN", "starting_structure": "a calculated one from the Open Quantum Materials Database"}, "ground_state": {"method": "r²SCAN", "program": "our DFT code", "energy_above_hull_meV_per_atom": 146, "magnetic_order": "antiferromagnetic"}, "notes_on_the_results": {"notes": ["The remaining notes are on the crystal's structure and ground state.", "In its magnetic order, a distortion strains the crystal by up to 0.3% and shifts atoms by up to 0.02 Å, which is averaged out in the structure that is given."]}, "run_times": {"this_property": ["Our DFT code, r²SCAN single point with Bader charges (6 atoms, 768 k-points, spin-polarised): 2.1 min on 16 vCPUs (Intel Xeon)."]}}